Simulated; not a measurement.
{"formula": "Rb2MnBrCl5", "space_group": "I4mm", "property": "effective masses", "method": {"name": "r²SCAN+U+rVV10 without spin–orbit coupling or phonons, as the bare bands' conductivity masses, averaged over each edge's carriers at 300 K", "program": "The DFT code and BoltzTraP2 26.3.1", "known_error": "We have no test on magnets, whose masses depend strongly on the functional and the U."}, "notes": ["A carrier's mass is the harmonic mean over directions.", "The distance to the next band is the least at one k-point, among the states within 0.1 eV of the edge.", "Spin–orbit coupling splits a degenerate valence top, and can make the holes' density-of-states mass lighter.", "The moments are held in their order, which a real crystal may have lost at 300 K. Another order, even of nearly the same energy, can halve or double a heavy mass.", "These masses can depend strongly on the U, and with the same U two codes differed by a quarter in one of our tests. Real carriers in such a crystal may hop as small polarons, which are left out.", "The remaining notes are on the crystal's structure and ground state.", "In our tests on five chlorides and bromides, the gap in r²SCAN with a U was up to 1.5 eV too narrow.", "r²SCAN+U+rVV10 can choose the wrong magnetic order, or give one to a crystal that really has none."], "caution": "Some of these results are doubtful; see the notes after them.", "structure": {"cell": {"a": 7.002, "c": 9.784}, "sites": [["Rb", "4b", 0, 0.5, 0], ["Mn", "2a", 0, 0, 0.2479], ["Br", "2a", 0, 0, 0.4996], ["Cl", "2a", 0, 0, 0.0123], ["Cl", "8c", 0.2316, 0.2316, 0.2504]], "relaxed_in": "r²SCAN+U+rVV10 (U = 1.7 eV on Mn)", "starting_structure": "a calculated one from the Alexandria database"}, "values": {"electron_mass_mₑ": 1.5, "electron_masses_by_direction_mₑ": {"in the ab plane": 1.1, "along c": 3.3}, "electron_density_of_states_mass_mₑ": 1.4, "effective_density_of_conduction_states_at_300_K_per_cm3": 4.1e+19, "distance_to_the_next_conduction_band_of_its_spin_eV": 0.15, "hole_mass_mₑ": 1.5, "hole_masses_by_direction_mₑ": {"in the ab plane": 2.1, "along c": 0.98}, "hole_density_of_states_mass_mₑ": 3.9, "effective_density_of_valence_states_at_300_K_per_cm3": 1.9e+20, "distance_to_the_next_valence_band_of_its_spin_eV": 0.0}, "ground_state": {"method": "r²SCAN+U+rVV10", "program": "dft", "energy_above_hull_meV_per_atom": 21, "magnetic_order": "antiferromagnetic"}, "notes_on_the_results": {"notes": ["Two bands of one spin meet at the valence top, to within 5 meV.", "The gap of these bands, 0.90 eV, is well under HSE06's, 1.78, but HSE06 can overstate the gaps of such compounds, so either may be the nearer.", "The magnetic cell is twice as large as the crystal's primitive cell. That folds the bands, so the next band can be the same one, brought from another wavevector."]}, "run_times": {"this_property": ["r²SCAN+U+rVV10 single point with band energies, 6 runs (18 atoms, 96 k-points, spin-polarised): from 16 s (bands at 36 k-points) to 3.1 min (bands at 320 k-points) on 16 vCPUs, summing to 8.5 min.", "BoltzTraP2, band interpolation and Boltzmann transport (18 atoms, 16 bands, 383 irreducible k-points): 10 s on 4 vCPUs (Intel Xeon).", "Together these used 2.3 vCPU-hours."]}}